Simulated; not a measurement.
{"formula": "Bi2TeO6", "space_group": "P2_1/c", "property": "point defect", "of": {"defect": "interstitial Bi"}, "method": {"name": "r²SCAN supercell at one k-point, searched from several starting structures in PBEsol, corrected for its size, and set against HSE06's band edges", "program": "VASP 6.6.1, with our DFT code for the band edges and the permittivity, and pydefect 0.10.1 for the correction"}, "notes": ["Charges from +5 to −1 were calculated, in a supercell of 72 atoms whose images lie 10.9 Å apart. There, at one mean-value k-point, away from Γ, VASP relaxed 26 defect structures with PBEsol, and then, with r²SCAN, the best at each charge that the defect held. A relaxation stops, often at its first step in the second functional, once it is predicted to gain under 4 meV more in the first or 8 meV in the second, and that gain is counted. One that runs out of steps may have up to 50 meV left. The size correction (after Kumagai and Oba) uses a static permittivity of 11.3 to 17.4 by axis.", "The band edges are HSE06's, by our DFT code, 4.9 eV apart. Aligned by the mean electrostatic potential, HSE06's valence-band top lies 0.60 eV below r²SCAN's, and its conduction-band bottom 0.28 eV above r²SCAN's, whose gap is 4.04 eV with the supercell's settings. These values leave out spin–orbit coupling, which narrows the ground state's gap by 0.40 eV. Unless it is said below, a deep level stays put while those edges move, so its depth changes by that edge's shift.", "Each charge's spin was chosen at a k-point that splits degenerate levels, and in PBEsol unless another came close there, so a higher one may be the true one. Only its likeliest places were calculated, so a lower one may have been missed. Only the nearest neighbours are listed, so longer bonds may be left out.", "The remaining notes are on the crystal's structure and ground state.", "With spin–orbit coupling a gap in r²SCAN is usually too narrow, so it needn't be nearer the real one than the gap without."], "caution": "Some of these results are doubtful; see the notes after them.", "structure": {"cell": {"a": 5.453, "b": 6.813, "c": 9.426, "beta": 123.48}, "sites": [["Bi", "4e", 0.2901, 0.1055, 0.7693], ["Te", "2a", 0, 0, 0], ["O", "4e", 0.1354, 0.0913, 0.2248], ["O", "4e", 0.2648, 0.7799, 0.0977], ["O", "4e", 0.3117, 0.1455, 0.0067]], "relaxed_in": "r²SCAN", "starting_structure": "a calculated one from the Open Quantum Materials Database"}, "values": {"stable_charges": null, "transition_levels": null, "formation_energy_with_fermi_level_at_valence_band_top_eV": null, "formation_energy_with_fermi_level_in_mid_gap_eV": null}, "ground_state": {"method": "r²SCAN", "program": "our DFT code", "energy_above_hull_meV_per_atom": 27, "magnetic_order": "none"}, "notes_on_the_results": {"notes": ["The defect's levels aren't settled, since at a charge of +5 the whole cell rearranged. Started from the same rearrangement, the perfect supercell gains nothing that matters in PBEsol, so the rearrangement is the defect's own, and reaches too far for this cell.", "The study goes on without counting those runs of the defect, so none of the numbers below is settled. As the Fermi level rises through the gap, the defect's charge goes from +3 to +2, then +1, then −1. (+3/+2) lies 2.81 eV above the valence-band top and 2.11 eV below the conduction-band bottom. (+2/+1) lies 2.84 eV above the valence-band top and 2.07 eV below the conduction-band bottom. (+1/−1) lies 3.47 eV above the valence-band top and 1.44 eV below the conduction-band bottom. It takes more than one electron at once (negative U), and there the charge 0 lies 0.25 eV higher.", "At a charge of +3, it has 6 O at 2.30 to 2.59 Å. At a charge of +2, with one unpaired electron and 60% of the atoms' spin on one Bi, it has 5 O at 2.36 to 2.79 Å, and one O atom has moved 0.7 Å towards it. At a charge of +1, it has 4 O at 2.37 to 2.53 Å. At a charge of −1, it has 3 O at 2.23 to 2.45 Å, and one O atom has moved 0.9 Å off its site.", "Formation energy, not settled: 3.80 eV with the Fermi level in mid-gap (−3.57 eV at the valence-band top and 4.11 eV at the conduction-band bottom), with a chemical potential, counted from the element at 0 K, of −3.51 eV for Bi, in equilibrium with solid TeO₃ from the Materials Project, solid Bi₆Te₂O₁₅ and solid BiTeO₄ from the Materials Project. By these energies the crystal can't form from O₂ at 1000 K and 1 bar (−1.10 eV for O), so, of the growths that its competing phases allow, the one that needs the least of that gas is taken, whether or not it is the best. Where the energy is below zero, the defect would form until it had moved the Fermi level. These energies put the crystal 3 meV per atom above its competing phases of other formulas, which is within the functional's error, so it is taken as level with them, which narrows the chemical potentials' range or fixes them.", "At a charge of +2 the defect can capture a hole from the valence-band top, which frees 2.81 eV. Its luminescence isn't settled, since its levels aren't, so these numbers are only for information. The atoms then move, by 17.0 amu^½ Å in mass-weighted distance, and give 1.29 eV to phonons, so the emission peaks at 1.52 eV. Of that relaxation, 0.50 eV is the correction for the cell's size, mostly for the ions' polarisation beyond it. The motion and its forces are only those within the cell. By the forces that set off that motion, the phonons' mean energy is 36 meV, and so the Huang–Rhys factor is 36. That makes the band 0.50 eV wide at half its height in the cold, and 0.65 eV at 300 K. The two states' parabolas cross 0.45 eV up, which is the classical barrier to capture without light. Any error in HSE06's gap passes into these energies.", "At a charge of +5, +1 and −1 at least one starting structure didn't settle, or rearranged the whole cell, and is left out.", "These further numbers aren't settled. Another state at a charge of +5 isn't counted, since the whole cell rearranged. If it is counted, then by r²SCAN's own states, at +5, +4, +3, +2, +1, 0 and −1, (+5/+3) lies 0.28 eV above the valence-band top.", "The remaining notes are on the crystal's structure and ground state.", "The crystal's relaxation moved far from the starting structure.", "The crystal lies 27 meV per atom above another structure of this formula, one from our own calculations in space group P2_1/c too but with its atoms arranged differently.", "Another structure of this formula, one from the Materials Project in space group Cmce, lies 19 meV per atom below the crystal.", "Without spin–orbit coupling, a wide gap in r²SCAN of an oxide of Bi is typically within about 10% of the measured edge of absorption."], "on_the_method": {"known_error": "This sort of defect wasn't checked systematically, but donors' levels deeper than 0.1 eV were 0.4 eV from measured ones on average, and anion vacancies' 0.6 eV; formation energies were 0.5 eV off for Schottky and Frenkel pairs, nearly all in halides, and a like calculation of neutral oxygen vacancies was 0.8 eV off."}}, "run_times": {"this_property": ["Our DFT code, r²SCAN single point (18 atoms, 36 k-points): 10 s on 4 vCPUs (AMD EPYC).", "Our DFT code, HSE06 single point with band energies (18 atoms, 24 k-points, bands at 3 k-points): 87 s on 16 vCPUs (AMD EPYC).", "Our DFT code, r²SCAN single point with band energies (18 atoms, 72 k-points, bands at 4 k-points): 21 s on 4 vCPUs (AMD EPYC).", "Our DFT code, r²SCAN DFPT Γ-point phonons, permittivity and Born charges with their ground state (18 atoms, 36 k-points, further k-points of its own for the field's response): 46 s on 16 vCPUs (AMD EPYC).", "pydefect, finite-size charge corrections, 33 runs: 2 to 3 s each on 4 vCPUs (AMD EPYC), summing to 79 s.", "Its runs, timed or not, include those on the perfect crystal, and any on an element, but not those behind its hull of competing phases."]}}